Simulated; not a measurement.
{"material": "amorphous Ga₇₄Zn₂₆ oxide", "family": "amorphous oxide semiconductors", "design": {"base": "Ga", "second": "Zn", "second_percent": 26, "third": null, "third_percent": 0, "fourth": null, "fourth_percent": 0}, "nominal_atomic_percent": {"Ga": 31.22, "O": 57.81, "Zn": 10.97}, "method": "The learned potential PET-MAD-S 1.6 cooled 6 melts of about 100 atoms (starting temperature 2800 to 3300 K) at 62 to 72 K/ps, with its pressure corrected to DFT's, to 45% of their starting temperature, and then to 300 K in a few ps. r²SCAN+rVV10 then relaxed each glass's atoms and volume at 0 K. Springs kept the hot anions from pairing. So fast a quench leaves more disorder than a real glass has, and the composition may really crystallise or unmix. VASP then calculated the cells in r²SCAN+rVV10 at one k-point, without spin. A cell counts as relaxed if no force is over 0.15 eV/Å. A learned potential proposes how the ions follow a strain or a field, and directions in which it slides are pinned. That can leave one cell's modulus a fifth too high. The moduli are Voigt's averages, an upper bound. Neighbours are counted within 1.32 times the cation's usual distance to its three nearest anions, and their means are over the cations. The mean bond length averages each kind of bond's median. The formation energy is from the elements' crystals and molecules, whose runs had their own cutoff and k-meshes, with no correction. The electrons' responses are plain r²SCAN's. The spectrum is of independent electrons on a finer mesh, with the empty bands raised by HSE06's shift. Tauc's line is fitted where α is 30,000 to 200,000 per cm, and no gap is given where it ends well below the cells' lowest transitions. The index is at 633 nm, from ε∞ in a finite field, with that spectrum's dispersion.", "check_against_measurements": {"summary": "Against measurements on dense films and bulk glasses of oxides and oxynitrides, this method's mean error, and its root-mean-square error in a change, were: density 1% low and 5% (45 cases); Young's modulus 18% low and 21% (29 cases); index 1% high and 3% (34 cases); dielectric constant κ 3% low and 37% (76 cases); Tauc gap 13% low and 23% (31 cases, and 1 with no value). Over amorphous materials of all sorts, they were 1% high and 2% for 50 bond lengths, and 1% high and 13% for 53 coordination numbers. No formation energy or thermal conductivity was compared.", "properties": {"density": {"bar": "met", "least_change_taken_as_resolved": "12%"}, "Young's modulus": {"bar": "missed, with an error in a change of 21% (23% among films), against a bar of 11% and 64% for predicting no change", "least_change_taken_as_resolved": "26%"}, "refractive index": {"bar": "missed, with an error in a change of 4.1% among films, against a bar of 3.5% and 19% for predicting no change", "least_change_taken_as_resolved": "7%"}, "dielectric constant κ": {"bar": "missed, with an error in a change of 37% (45% among films), against a bar of 15% and 90% for predicting no change", "least_change_taken_as_resolved": "57%"}, "mean bond length": {"bar": "missed, with an error in a change of 2.7% among films, against a bar of 2% and 22% for predicting no change", "least_change_taken_as_resolved": "4%"}, "mean coordination number": {"bar": "missed, with an error in a change of 13% (15% among films), against a bar of 10% and 69% for predicting no change", "least_change_taken_as_resolved": "17%"}}}, "density_g_per_cm3": {"mean": 5.282, "standard_error": 0.044, "cells": 6}, "youngs_modulus_gpa": {"mean": 105.727, "standard_error": 1.292, "cells": 6}, "refractive_index": {"mean": 1.906, "standard_error": 0.009, "cells": 4}, "static_dielectric_constant": {"mean": 11.473, "standard_error": 0.557, "cells": 4}, "mean_coordination": {"mean": 4.449, "standard_error": 0.035, "cells": 6}, "mean_bond_length_angstrom": {"mean": 1.911, "standard_error": 0.003, "cells": 6}, "formation_energy_ev_per_atom": {"mean": -1.905, "standard_error": 0.003, "cells": 6}, "reuss_lower_bound_on_youngs_modulus_gpa": 96.337, "neighbours": {"Ga": {"O": {"number": 4.484, "median_distance_angstrom": 1.884}}, "O": {"Ga": {"number": 2.422, "median_distance_angstrom": 1.884}, "Zn": {"number": 0.825, "median_distance_angstrom": 1.988}}, "Zn": {"O": {"number": 4.348, "median_distance_angstrom": 1.988}}}, "notes_on_the_results": {"remarks": ["HSE06's highest filled and lowest empty levels at Γ, which may be a defect's, lie 3.25, 2.98, 3.32, 3.31 eV apart in the cells. It puts the six levels on each side of the gap 1.29 eV further apart, on average, than r²SCAN does.", "No Tauc gap is given, since the fitted line ends below the cells' lowest transitions.", "The cells' own indices are 1.899, 1.926, 1.884, 1.916, and those cells' mean density is 5.260 g/cm³."]}, "run_times": ["melt and quench on the learned potential PET-MAD-S 1.6 (with VASP's single points, to correct its pressure), 6 runs (97 to 102 atoms): 2,151 to 3,195 s each on 16 vCPUs (AMD EPYC, Intel Xeon).", "r²SCAN+rVV10 relaxation in VASP, 6 runs (97 to 102 atoms): 678 to 2,636 s each on 16 vCPUs (AMD EPYC, Intel Xeon).", "r²SCAN response to a field in VASP, 4 runs (97 to 102 atoms): 1,356 to 3,371 s each on 16 vCPUs (AMD EPYC, Intel Xeon).", "r²SCAN+rVV10 force constants in VASP, 4 runs (97 to 102 atoms): 1,301 to 1,741 s each on 16 vCPUs (AMD EPYC, Intel Xeon).", "r²SCAN+rVV10 elastic constants in VASP, 6 runs (97 to 102 atoms): 2,141 to 3,279 s each on 16 vCPUs (AMD EPYC, Intel Xeon).", "HSE06 levels in VASP, 4 runs (97 to 102 atoms): 221 to 534 s each on 16 vCPUs (AMD EPYC, Intel Xeon).", "r²SCAN optical spectrum in VASP, 4 runs (97 to 102 atoms): 1,956 to 2,727 s each on 16 vCPUs (AMD EPYC)."]}